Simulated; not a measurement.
{"series": "Knocking atoms off Si(100)-(2×1), with one H on each dimer atom, then modified (H replaced by F: 8 in the cell, or 6.8 per nm²), along the normal", "what_changes": "the kicked atoms", "about": "These values are gathered from the members' own records, and the series may have further members that aren't given here. A pair of members is compared in the methods that have both. The methods disagree on it if two put it in opposite orders, each by more than any stated margin, and it's otherwise too close to tell if one is within that margin. Signs are counted likewise. A percentage is null where the mean size is within the margin. Agreement between methods doesn't show that they're right.", "quantities": [{"quantity": "the least kick that takes it off, in eV", "methods_and_checks": ["Molecular dynamics in r²SCAN in VASP, on few k-points, with each threshold found to within 3%. Where surfaces are compared, each has one site, chosen for its few bonds to the host, and beside a foreign atom if any is. It needn't be the easiest site. A group's atoms all get the same velocity, and the threshold for a recoil of just one of them could be quite different. A sample was searched again in other functionals. Three thresholds in r²SCAN were checked against electron-beam damage. A threshold's largest part is the energy to free an atom, which was checked by 24 elements' cohesive energies, without zero-point or spin–orbit terms. In r²SCAN those are a mean of 0.36 eV (6%) off, and the differences between elements 0.51 eV (25%), of which 94% have the right sign. The three thresholds meet the marks that were set beforehand, but those differences miss theirs, of 20%, so a comparison between elemental solids is rough."], "members": [{"member": "F from atom 52, with 1 bond to Si", "r²SCAN": 6.78}, {"member": "SiF from atom 48, with 3 bonds to Si", "r²SCAN": 8.16}]}, {"quantity": "the frozen removal energy, in eV", "methods_and_checks": ["In VASP, on few k-points. The energy to take the kicked atoms far away with every atom frozen, theirs and the slab's, as single points on the r²SCAN structure. The slab and the free atoms are each neutral, and each the lowest that a few starting spins led to. The other methods start from r²SCAN's electronic states, and only rVV10 has long-range dispersion. Nothing relaxes, so it's more than a desorption energy. It can't be measured."], "members": [{"member": "F from atom 52, with 1 bond to Si", "r²SCAN": 5.72, "r²SCAN+rVV10": 5.76, "PBEsol": 6.09, "RPBE": 5.5, "HSE06": 5.61}, {"member": "SiF from atom 48, with 3 bonds to Si", "r²SCAN": 6.28, "r²SCAN+rVV10": 6.45, "PBEsol": 6.13, "RPBE": 5.46, "HSE06": 6.42}], "agreement": {"margin": 0.1, "all methods": {"on_each_member's_sign": {"agree": 2, "disagree": 0}, "on_each_pair's_order": {"agree": 0, "disagree": 0, "too_close_to_tell": 1}}, "r²SCAN+rVV10 against r²SCAN": {"on_each_member's_sign": {"agree": 2, "disagree": 0}, "on_each_pair's_order": {"agree": 1, "disagree": 0}, "mean_difference": 0.105, "mean_absolute_difference_as_percent_of_the_mean_size": 1.7, "mean_absolute_difference_in_changes_between_members_as_percent_of_their_mean_size": 23.2}, "PBEsol against r²SCAN": {"on_each_member's_sign": {"agree": 2, "disagree": 0}, "on_each_pair's_order": {"agree": 0, "disagree": 0, "too_close_to_tell": 1}, "mean_difference": 0.11, "mean_absolute_difference_as_percent_of_the_mean_size": 4.3, "mean_absolute_difference_in_changes_between_members_as_percent_of_their_mean_size": 92.9}, "RPBE against r²SCAN": {"on_each_member's_sign": {"agree": 2, "disagree": 0}, "on_each_pair's_order": {"agree": 0, "disagree": 0, "too_close_to_tell": 1}, "mean_difference": -0.52, "mean_absolute_difference_as_percent_of_the_mean_size": 8.7, "mean_absolute_difference_in_changes_between_members_as_percent_of_their_mean_size": 107.1}, "HSE06 against r²SCAN": {"on_each_member's_sign": {"agree": 2, "disagree": 0}, "on_each_pair's_order": {"agree": 1, "disagree": 0}, "mean_difference": 0.015, "mean_absolute_difference_as_percent_of_the_mean_size": 2.1, "mean_absolute_difference_in_changes_between_members_as_percent_of_their_mean_size": 44.6}}}]}